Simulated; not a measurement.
{"formula": "Mn2TaSe6", "space_group": "C2/m", "property": "surface energy and work function", "of": {"face": "(4 0 -1)", "terminations": ["Se, with MnSe at 0.98 Å beneath it as cut", "Se, with Ta at 1.04 Å beneath it as cut"]}, "method": {"name": "r²SCAN+rVV10 on a slab", "program": "dft", "known_error": "In our r²SCAN tests on four faces of Fe and Ni, work functions were 0.25 to 1.0 eV too low, and Fe's mean surface energy matched measurement; other magnets' are untested."}, "notes": ["The slab was started in the crystal's magnetic order, and no other was tried at the face.", "The surface stress is rough: in our test on one face of a metal, it went from 0.8 to 1.9 N/m with the mesh and the thickness.", "Layers, chains or molecules can stay where the learned potential left them, with forces under the limit, so the outer atoms' moves are unsure.", "The moments are sizes, for each element's outermost atoms, however deep those lie. Each is within a sphere whose radius is about 0.4 of its atom's shortest bond, so a change in that bond at the face changes the value by that alone.", "The cut isn't flat, but goes round some atoms.", "The cut breaks 1.7 Mn–Se (2.54 Å) and 1.7 Ta–Se (2.56 Å) bonds per nm², for the two new faces together.", "The slab's two sides differ, so its energy and stress are their means, and any pair of numbers is in the order of the terminations.", "The slab is bare and stoichiometric. A learned potential (PET-OMat) chose its cut and starting positions, from which r²SCAN+rVV10 relaxed it, with its middle held. A reconstruction may have been missed, and no other thickness was tried.", "The values leave out spin–orbit coupling.", "The remaining notes are on the crystal's structure and ground state.", "Without a U, r²SCAN+rVV10 can turn an insulating sulfide or selenide with moments into a metal, as r²SCAN did GaV₄S₈ in our tests, though most such metals had no gap in HSE06 either.", "r²SCAN+rVV10 can give a metal moments that are too large, or that the real one lacks, and can choose the wrong order."], "values": {"mean_surface_energy_J_per_m2": 0.34, "work_function_eV": [5.32, 5.09], "mean_tensile_surface_stress_averaged_over_directions_N_per_m": 0.2, "outer_atoms_move_out_from_slab_middle_A": [{"Se": -0.32}, {"Se": 0.0}], "moment_within_spheres_of_topmost_atoms_μB": [{"Mn": 3.46}, {"Mn": 3.77}], "their_moment_within_spheres_in_the_crystal_μB": [{"Mn": 3.47}, {"Mn": 3.47}]}, "structure": {"cell": {"a": 13.442, "b": 3.565, "c": 8.612, "beta": 106.74}, "sites": [["Mn", "4i", 0.3325, 0, 0.6665], ["Ta", "2a", 0, 0, 0], ["Se", "4i", 0.1444, 0, 0.5233], ["Se", "4i", 0.1955, 0, 0.1408], ["Se", "4i", 0.4726, 0, 0.2018]], "relaxed_in": "r²SCAN+rVV10", "starting_structure": "a calculated one from the Alexandria database", "slab": {"atoms": 36, "thickness_A": 13.4, "surface_cell": {"a": 3.56, "b": 16.68, "gamma": 83.9}}}, "ground_state": {"method": "r²SCAN+rVV10", "program": "dft", "energy_above_hull_meV_per_atom": 26, "magnetic_order": "ferromagnetic"}, "notes_on_the_results": {"notes": ["Another cut of this face gives 0.32 J/m²."]}, "run_times": {"this_property": ["The learned potential PET-OMat, first guess at the structure, which DFT may not use (9 atoms): 11 s on 4 vCPUs (AMD EPYC).", "The learned potential PET-OMat, screening and relaxations of candidate slabs, 2 runs (at most 96 atoms): 75 s (1 face) and 3.1 min (16 faces) on 16 vCPUs (AMD EPYC).", "r²SCAN+rVV10 relaxation in a fixed cell, 3 runs (spin-polarised, cell with vacuum): from 47 s (18 atoms, 44 k-points, 7 steps) to 3.7 min (36 atoms, 33 k-points, 7 steps) on 16 vCPUs (AMD EPYC), summing to 7.7 min.", "r²SCAN+rVV10 single point, 5 runs (spin-polarised): from 48 s (9 atoms, 1,280 k-points) to 2.9 min (36 atoms, 64 k-points, cell with vacuum) on 16 vCPUs, summing to 7.9 min.", "Together these used 5.3 vCPU-hours.", "These runs were for 3 cuts of its faces together."]}}